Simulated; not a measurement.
{"material": "amorphous Ca₀.₉Sc₀.₁O₁.₀₅ on 4H-SiC", "family": "amorphous insulators on GaN and silicon carbide", "design": {"channel": "4H-SiC", "host": "Ca", "guest": "Sc", "share": 0.1, "nitrogen": 0}, "what": "one cell of amorphous Ca₀.₉Sc₀.₁O₁.₀₅", "formula": "Ca50Sc6O59", "method": "Quenched from the melt with the learned potential PET-MAD, which also gave the vibrations, and relaxed with its cell in r²SCAN (our DFT code). The gap with vibrations is from one snapshot, so its difference from the gap at rest is noisy. A gap is at Γ. It passes over one filled level for every 20 anions, and up to as many empty ones that are spread over fewer than ten atoms. Our DFT code is version 0.2.0, and VASP is version 6.6.1, in our patched build r10. PET-MAD gives forces in two ways, as the gradient of its energy and by a quicker direct prediction, which needn't agree with it. This cell was quenched with the gradient, and the glasses in the method's own check against measurements with the direct forces. The optical permittivity is from r²SCAN in VASP.", "check_against_measurements": {"summary": "Barriers for holes were compared with 18 photoemission values from three groups, mostly of simple oxides on GaN. A change of insulator within one group's values was 0.63 eV off, against 1.03 eV for predicting no change, but among the metal oxides alone it was hardly better than predicting no change. Barriers for electrons failed the same check (1.6 eV off, no better than no change), and oxynitrides, the interface's own dipole and the other properties are unchecked.", "properties": {"barrier for holes": {"bar": "missed, with an error in a change of 0.63 eV, where 0.5 was allowed and predicting no change gives 1.03", "least_change_taken_as_resolved": "0.65 eV"}}, "failed": {"barrier for electrons": "an error in a change of 1.63 eV, against a bar of 0.50 and 1.60 for predicting no change"}}, "known_limit": "Against 12 measured cases on GaN and SiC, ten of this method's conduction edges were within about 0.8 eV, as often high as low. MgO's was about 3 eV too low, and that of an oxide of Al and Ti 1.5 eV too high. So a change in the barrier for electrons between insulators was no better than predicting none.", "caveats": ["By our own rule, a cell is partly crystallised if its cations' strongest Bragg peak is over half a perfect crystal's. Glassy ones have 0.15 to 0.4 of it, and some lie between.", "The hybrid's gaps of these glasses can miss those of real films by about 2 eV either way. Silica's is 9.9 eV against a measured 8.9 (Afanas'ev and Stesmans, 2000), and MgO's barriers on GaN are 2.3 eV for holes and 0.1 for electrons, against a measured 1.2 and 2.8 (Supardan and colleagues, 2019)."], "quench_ps": 14.1, "partly_crystallised": false, "density_g_cm3": 2.994, "optical_permittivity_zz": 3.377, "gap_ev": {"r2scan": 3.464, "hse06": 4.379, "dielectric_dependent_pbe0": 5.502, "dielectric_dependent_pbe0_with_vibrations": 5.286}, "cations": {"Ca": {"anions_around": 5.22, "median_bond_angstrom": 2.344}, "Sc": {"anions_around": 4.667, "median_bond_angstrom": 2.026}}, "largest_force_left_ev_angstrom": 0.042, "structure_from_learned_potential": {"lattice_angstrom": [[12.15, 0.0, 0.0], [0.0, 12.15, 0.0], [0.0, 0.0, 12.15]], "sites_fractional": [["O", 0.3975, 0.285, 0.5755], ["Ca", 0.8375, 0.3191, 0.6207], ["O", 0.4188, 0.0836, 0.8999], ["O", 0.9385, 0.9844, 0.8085], ["Ca", 0.0792, 0.3914, 0.7536], ["O", 0.6226, 0.6716, 0.5272], ["Ca", 0.3796, 0.9545, 0.3473], ["Ca", 0.0931, 0.8662, 0.849], ["Ca", 0.5724, 0.4587, 0.903], ["Ca", 0.0464, 0.1903, 0.472], ["O", 0.2773, 0.2086, 0.0819], ["Ca", 0.7699, 0.6334, 0.2725], ["O", 0.08, 0.195, 0.244], ["Ca", 0.9188, 0.6248, 0.7585], ["O", 0.4458, 0.8901, 0.6596], ["Ca", 0.0414, 0.5987, 0.9924], ["Ca", 0.3071, 0.6509, 0.3558], ["Ca", 0.5226, 0.543, 0.1472], ["O", 0.3427, 0.6198, 0.1761], ["Ca", 0.5805, 0.2919, 0.6572], ["O", 0.3493, 0.2678, 0.3054], ["O", 0.7372, 0.6646, 0.7898], ["Ca", 0.2297, 0.0927, 0.9184], ["Sc", 0.3922, 0.1904, 0.4445], ["O", 0.7358, 0.8967, 0.982], ["Ca", 0.807, 0.1033, 0.4701], ["Sc", 0.9188, 0.1384, 0.234], ["O", 0.1209, 0.5715, 0.4077], ["Ca", 0.9494, 0.4653, 0.4385], ["O", 0.5954, 0.634, 0.9981], ["Sc", 0.814, 0.3459, 0.8813], ["Ca", 0.1182, 0.9494, 0.3532], ["O", 0.9388, 0.114, 0.6089], ["O", 0.9229, 0.7811, 0.6527], ["O", 0.1985, 0.2613, 0.8329], ["O", 0.73, 0.4168, 0.0142], ["O", 0.5043, 0.0758, 0.4207], ["Ca", 0.8154, 0.845, 0.8166], ["Ca", 0.3249, 0.7553, 0.0453], ["O", 0.7393, 0.8119, 0.222], ["Ca", 0.589, 0.9932, 0.5892], ["Ca", 0.5479, 0.5114, 0.4201], ["Ca", 0.1044, 0.9624, 0.1068], ["O", 0.5019, 0.911, 0.2153], ["Ca", 0.7963, 0.1009, 0.7418], ["Ca", 0.6192, 0.0451, 0.2742], ["Ca", 0.7038, 0.246, 0.0949], ["O", 0.7194, 0.9254, 0.4498], ["O", 0.3859, 0.798, 0.4306], ["Sc", 0.46, 0.2911, 0.1803], ["O", 0.8973, 0.7067, 0.4003], ["Ca", 0.7764, 0.7721, 0.5407], ["O", 0.1297, 0.309, 0.5882], ["O", 0.38, 0.5467, 0.4958], ["Ca", 0.7288, 0.3348, 0.3622], ["Ca", 0.6069, 0.8087, 0.0921], ["O", 0.9598, 0.7485, 0.9142], ["O", 0.9029, 0.51, 0.6126], ["O", 0.5372, 0.1535, 0.1338], ["O", 0.1915, 0.0252, 0.7314], ["Ca", 0.3924, 0.4582, 0.6708], ["Ca", 0.2671, 0.4872, 0.0784], ["O", 0.254, 0.0058, 0.2185], ["Ca", 0.8992, 0.4322, 0.1303], ["Ca", 0.7772, 0.5978, 0.967], ["O", 0.0615, 0.096, 0.976], ["O", 0.2597, 0.0892, 0.4564], ["O", 0.6799, 0.9537, 0.7484], ["Sc", 0.236, 0.1689, 0.234], ["Ca", 0.5832, 0.7942, 0.3575], ["O", 0.4383, 0.3967, 0.0507], ["Ca", 0.2567, 0.1971, 0.6636], ["O", 0.2102, 0.5196, 0.6965], ["Ca", 0.0244, 0.6504, 0.2622], ["Ca", 0.8751, 0.8194, 0.0847], ["O", 0.1164, 0.8603, 0.5053], ["Ca", 0.0393, 0.6994, 0.5276], ["Ca", 0.0404, 0.1371, 0.779], ["O", 0.7348, 0.1755, 0.9167], ["O", 0.2264, 0.7846, 0.7406], ["Ca", 0.409, 0.0139, 0.0811], ["O", 0.0879, 0.4533, 0.1025], ["Ca", 0.7099, 0.5406, 0.6425], ["Ca", 0.2167, 0.4537, 0.5127], ["O", 0.8402, 0.4665, 0.2964], ["Ca", 0.2689, 0.9083, 0.5928], ["O", 0.9158, 0.998, 0.1496], ["Ca", 0.8719, 0.8843, 0.3215], ["O", 0.23, 0.9076, 0.9782], ["O", 0.2291, 0.6231, 0.9492], ["O", 0.8928, 0.6286, 0.1191], ["O", 0.6571, 0.4058, 0.5265], ["Ca", 0.0808, 0.266, 0.0528], ["O", 0.6934, 0.1612, 0.6056], ["O", 0.586, 0.632, 0.2863], ["Ca", 0.0006, 0.9458, 0.6228], ["O", 0.4724, 0.8532, 0.9608], ["O", 0.0523, 0.8236, 0.2244], ["O", 0.7588, 0.164, 0.28], ["O", 0.8956, 0.2423, 0.0957], ["Ca", 0.3815, 0.2692, 0.9193], ["O", 0.471, 0.3591, 0.7949], ["O", 0.9603, 0.0422, 0.3774], ["Ca", 0.4523, 0.7165, 0.5851], ["O", 0.9287, 0.4868, 0.892], ["O", 0.9236, 0.2743, 0.7836], ["Ca", 0.6087, 0.0211, 0.9047], ["O", 0.7105, 0.3962, 0.7676], ["Sc", 0.2708, 0.6398, 0.7905], ["O", 0.4351, 0.6238, 0.7592], ["Ca", 0.5675, 0.7365, 0.8402], ["O", 0.5697, 0.3795, 0.2568], ["Ca", 0.3634, 0.9175, 0.8212], ["Ca", 0.8794, 0.0693, 0.9827], ["O", 0.8927, 0.2883, 0.4489]]}, "structure_after_r2scan": {"lattice_angstrom": [[12.074, 0.002, 0.22], [0.002, 12.112, -0.152], [0.22, -0.152, 12.21]], "sites_fractional": [["O", 0.3976, 0.2838, 0.5774], ["Ca", 0.8496, 0.3172, 0.6209], ["O", 0.4213, 0.0845, 0.8959], ["O", 0.9378, 0.9858, 0.8088], ["Ca", 0.0795, 0.3913, 0.7666], ["O", 0.6252, 0.6672, 0.5281], ["Ca", 0.3739, 0.9528, 0.348], ["Ca", 0.0931, 0.8711, 0.8507], ["Ca", 0.5719, 0.4585, 0.903], ["Ca", 0.0524, 0.1854, 0.4724], ["O", 0.2857, 0.1984, 0.0889], ["Ca", 0.7691, 0.6345, 0.2735], ["O", 0.0816, 0.1943, 0.2414], ["Ca", 0.9235, 0.6247, 0.7535], ["O", 0.4465, 0.8893, 0.6579], ["Ca", 0.0411, 0.6022, 0.9895], ["Ca", 0.308, 0.6483, 0.3595], ["Ca", 0.5246, 0.5419, 0.1478], ["O", 0.3429, 0.6242, 0.1776], ["Ca", 0.5814, 0.2923, 0.6554], ["O", 0.3519, 0.2737, 0.3045], ["O", 0.7395, 0.6618, 0.7895], ["Ca", 0.2316, 0.0925, 0.9184], ["Sc", 0.3906, 0.1964, 0.4404], ["O", 0.7372, 0.9013, 0.9835], ["Ca", 0.8072, 0.1022, 0.4711], ["Sc", 0.918, 0.1399, 0.2379], ["O", 0.121, 0.569, 0.4056], ["Ca", 0.9529, 0.4602, 0.4298], ["O", 0.5946, 0.6345, 0.9982], ["Sc", 0.8104, 0.3433, 0.8791], ["Ca", 0.116, 0.9398, 0.349], ["O", 0.9391, 0.1125, 0.6077], ["O", 0.921, 0.7817, 0.6511], ["O", 0.1992, 0.2626, 0.8413], ["O", 0.7294, 0.4195, 0.0133], ["O", 0.4973, 0.0748, 0.421], ["Ca", 0.8159, 0.8448, 0.8162], ["Ca", 0.3216, 0.7627, 0.0534], ["O", 0.7344, 0.8114, 0.2207], ["Ca", 0.5874, 0.9949, 0.5912], ["Ca", 0.5482, 0.5113, 0.422], ["Ca", 0.1038, 0.9664, 0.1076], ["O", 0.4978, 0.9103, 0.2154], ["Ca", 0.7964, 0.1001, 0.7418], ["Ca", 0.6154, 0.0459, 0.272], ["Ca", 0.7022, 0.2531, 0.1013], ["O", 0.715, 0.9248, 0.4506], ["O", 0.3851, 0.7981, 0.4354], ["Sc", 0.4578, 0.2884, 0.1747], ["O", 0.8954, 0.7128, 0.3955], ["Ca", 0.7722, 0.7768, 0.5434], ["O", 0.1283, 0.3062, 0.5961], ["O", 0.3778, 0.5462, 0.4997], ["Ca", 0.731, 0.3339, 0.3624], ["Ca", 0.6056, 0.8113, 0.0903], ["O", 0.9593, 0.7491, 0.9112], ["O", 0.9051, 0.5107, 0.6044], ["O", 0.5397, 0.1492, 0.1303], ["O", 0.1924, 0.0262, 0.7282], ["Ca", 0.3928, 0.4581, 0.6711], ["Ca", 0.2678, 0.4941, 0.0774], ["O", 0.2532, 0.9985, 0.2166], ["Ca", 0.897, 0.4349, 0.1242], ["Ca", 0.779, 0.5982, 0.9642], ["O", 0.0607, 0.0954, 0.9755], ["O", 0.2498, 0.1051, 0.428], ["O", 0.6802, 0.9507, 0.7476], ["Sc", 0.2373, 0.163, 0.2465], ["Ca", 0.5801, 0.7967, 0.3561], ["O", 0.4381, 0.3975, 0.0502], ["Ca", 0.258, 0.2008, 0.6699], ["O", 0.2089, 0.5191, 0.705], ["Ca", 0.0257, 0.6459, 0.2559], ["Ca", 0.8747, 0.82, 0.0835], ["O", 0.1204, 0.8579, 0.5024], ["Ca", 0.0314, 0.6997, 0.5182], ["Ca", 0.0414, 0.1368, 0.7832], ["O", 0.7375, 0.1798, 0.9185], ["O", 0.2266, 0.7845, 0.742], ["Ca", 0.4054, 0.0169, 0.0814], ["O", 0.0869, 0.4581, 0.1016], ["Ca", 0.7133, 0.5387, 0.6395], ["Ca", 0.2102, 0.4575, 0.5216], ["O", 0.8414, 0.4677, 0.2948], ["Ca", 0.2703, 0.8959, 0.5968], ["O", 0.9135, 0.9982, 0.1502], ["Ca", 0.8664, 0.8859, 0.3185], ["O", 0.2307, 0.9105, 0.9754], ["O", 0.2306, 0.6293, 0.9544], ["O", 0.8908, 0.629, 0.1167], ["O", 0.6533, 0.4042, 0.5248], ["Ca", 0.0866, 0.2639, 0.063], ["O", 0.693, 0.1582, 0.6095], ["O", 0.5827, 0.6291, 0.2896], ["Ca", 0.0041, 0.9453, 0.6252], ["O", 0.4742, 0.8565, 0.962], ["O", 0.0522, 0.819, 0.2145], ["O", 0.7566, 0.1607, 0.2868], ["O", 0.8954, 0.2436, 0.103], ["Ca", 0.3819, 0.269, 0.9205], ["O", 0.4685, 0.3615, 0.7953], ["O", 0.9621, 0.0395, 0.3745], ["Ca", 0.4537, 0.7143, 0.5865], ["O", 0.9322, 0.4878, 0.8878], ["O", 0.9257, 0.2738, 0.7824], ["Ca", 0.6083, 0.023, 0.9079], ["O", 0.7124, 0.3936, 0.7645], ["Sc", 0.2707, 0.6419, 0.7951], ["O", 0.4351, 0.6266, 0.7591], ["Ca", 0.5688, 0.733, 0.8422], ["O", 0.5778, 0.371, 0.2456], ["Ca", 0.3683, 0.9157, 0.823], ["Ca", 0.8768, 0.07, 0.9869], ["O", 0.8966, 0.2836, 0.4435]]}, "run_times": ["r²SCAN and HSE06 on the channel's crystal in our DFT code (8 atoms): 8 s on 16 vCPUs (Intel Xeon).", "melt and quench of the insulator on the channel with PET-MAD, 10 runs (295 atoms): 693 to 1,524 s each on 16 vCPUs (AMD EPYC, Intel Xeon).", "r²SCAN relaxation of the stack in our DFT code, 10 runs (391 atoms): 559 to 1,238 s each on 16 vCPUs (AMD EPYC, Intel Xeon).", "melt, quench and vibrations of the glass with PET-MAD, on its energy's gradient, 6 runs (115 atoms): 4,518 to 4,684 s each on 4 vCPUs (AMD EPYC).", "r²SCAN relaxation of the glass in our DFT code, 6 runs (115 atoms): 84 to 730 s each on 16 vCPUs (AMD EPYC, Intel Xeon).", "levels of the glass in our DFT code, once with HSE06 and twice with dielectric-dependent PBE0, 6 runs (115 atoms): 312 to 742 s each on 16 vCPUs (AMD EPYC, Intel Xeon)."]}